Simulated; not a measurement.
{"formula": "K2Se", "space_group": "Fm-3m", "property": "relaxed structure and ground state", "method": {"name": "PBE", "program": "dft", "in_general": "The crystal is relaxed with density functional theory in a plane-wave PAW code, using PBE, a GGA functional, with spin. DFT starts from a learned potential's guess (PET-MAD or PET-OMat) where that lies near the starting structure, and from the starting structure too where the guess goes far. A few collinear magnetic orders are tried wherever a moment survives, and the relaxation keeps the starting symmetry unless such an order lowers it. All this is at 0 K, for perfectly ordered crystals, without zero-point energy, spin–orbit coupling, a Hubbard U or long-range dispersion forces."}, "values": {"volume_Å3_per_atom": 38.74, "density_g_per_cm3": 2.25, "formation_energy_eV_per_atom": -1.11, "band_gap_eV": 2.09, "least_direct_gap_eV": 2.21, "magnetic_order": "none"}, "structure": {"cell": {"a": 7.746}, "sites": [["K", "8c", 0.25, 0.25, 0.25], ["Se", "4a", 0, 0, 0]], "relaxed_in": "PBE", "starting_structure": "a measured one from the Crystallography Open Database", "before_relaxation": {"space_group": "Fm-3m", "cell": {"a": 7.676}, "sites": [["K", "8c", 0.25, 0.25, 0.25], ["Se", "4a", 0, 0, 0]]}}, "measured": ["Measured at an unlisted temperature: a = 7.676 Å (Zintl et al., Zeitschrift für Elektrochemie und angewandte physikalische Chemie 40, 588, 1934; COD 1011376). Cells that old were often given in kX units, and so may be 0.2% too short. The relaxed volume is 2.8% larger."], "notes_on_the_results": {"notes": ["Relaxed K₂Se: space group Fm-3m, 3 atoms in the primitive cell, 38.74 Å³ per atom, 2.25 g/cm³", "Neighbours: K has 4 Se at 3.35 Å [KSe₄ tetrahedron]. Se has 8 K at 3.35 Å [SeK₈ cube]. The shortest K–K distance is 3.87 Å.", "Formation energy: −1.110 eV per atom, from bcc K (space group Im-3m) and trigonal Se (space group P3_121).", "Magnetism: no moments survive from a start with parallel spins.", "Band gap (PBE): 2.09 eV, indirect, from X to Γ. The least direct gap is 2.21 eV, at Γ."]}, "run_times": {"this_calculation": ["PBE single point (3 atoms, 5×5×5 k-mesh, spin-polarised): 3 s on 4 vCPUs (Intel Xeon).", "PBE relaxation, 2 runs (3 atoms): 3 s (7×7×7 k-mesh, 2 steps) and 4 s (5×5×5 k-mesh, 5 steps) on 4 vCPUs (Intel Xeon).", "PBE single point with band energies, 2 runs (3 atoms, 5×5×5 k-mesh): 1 s (bands at 33 k-points) and 2 s (bands at 6 k-points) on 4 vCPUs.", "Together these used 52 vCPU-seconds."]}}